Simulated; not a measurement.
{"formula": "Sr2Sn(OH)8", "space_group": "P2_1/c", "property": "phonon spectrum", "method": {"name": "harmonic phonons by finite displacements in r²SCAN", "program": "The DFT code for the forces and phonopy 4.13 for the interpolation, with our own scripts for the force constants and sums", "known_error": "In our tests of r²SCAN on insulators without moments, the highest optical frequency at Γ, without any longitudinal shift, was typically 1.3% from the measured one (91 crystals) and the entropy at 298 K 1.2% (62), with nine in ten within about 6 and 4%, but one soft polar mode was 30% too low."}, "notes": ["The force constants are from frozen waves at 8 distinct wavevectors, on a superlattice that is at least 11 Å across.", "The LO–TO splitting is from Born charges and ε∞ found by perturbation theory with r²SCAN.", "The sums over the modes are given whether or not the crystal survives to each temperature, and leave out anharmonicity and thermal expansion.", "An instability between the calculated wavevectors could be missed, as could a weak one to a uniform strain.", "The Debye temperature is that of a Debye spectrum with the same mean frequency, and can lie far from the usual one, which rests on the sound waves.", "The dispersion's lines are in the reciprocal axes of the conventional cell, and run from Γ up to the wave that doubles the primitive cell. A point with * is interpolated, which is least sure for the lowest branches, and can make a real mode imaginary. At ζ = 0 the longitudinal modes have their shift for that direction. Only the lowest and the highest modes are listed, and … stands for the rest.", "Wavevectors q are in the reciprocal axes of the conventional cell.", "The values leave out spin–orbit coupling.", "The remaining notes are on the crystal's structure and ground state.", "The gap in r²SCAN is typically 20 to 30% too narrow, by our tests."], "caution": "The crystal's structure or ground state is in some doubt; see the notes after the results.", "values": {"has_imaginary_modes": false, "highest_frequency_cm-1": 3768, "optical_frequencies_at_gamma_cm-1": [67, 75, 93, 99, 102, 105, 107, 114, 117, 121, 121, 139, 143, 145, 153, 155, 164, 164, 166, 169, 170, 171, 183, 186, 199, 203, 222, 227, 228, 228, 246, 248, 249, 260, 264, 265, 274, 276, 283, 289, 298, 313, 319, 320, 325, 336, 352, 362, 375, 379, 379, 437, 448, 458, 460, 468, 469, 493, 499, 502, 510, 511, 525, 527, 530, 544, 548, 584, 586, 586, 593, 654, 684, 712, 723, 836, 839, 842, 847, 898, 900, 911, 918, 938, 963, 979, 980, 1065, 1068, 1074, 1082, 1237, 1241, 1242, 1249, 3027, 3042, 3052, 3054, 3538, 3542, 3542, 3542, 3659, 3660, 3660, 3664, 3754, 3754, 3768, 3768], "frequencies_at_zone_boundary_cm-1": {"q = (0, 1/2, 0)": [43, 43, 46, 46, 72, 72, 101, 101, 106, 106, 118, 118, 122, 122, 138, 138, 155, 155, 156, 156, 165, 165, 175, 175, 184, 184, 186, 186, 209, 209, 235, 235, 241, 241, 246, 246, 266, 266, 271, 271, 283, 283, 291, 291, 319, 319, 334, 334, 351, 351, 365, 365, 381, 381, 449, 449, 453, 453, 483, 483, 503, 503, 509, 509, 525, 525, 526, 526, 546, 546, 588, 588, 589, 589, 667, 667, 720, 720, 837, 837, 848, 848, 902, 902, 916, 916, 950, 950, 986, 986, 1066, 1066, 1079, 1079, 1239, 1239, 1246, 1246, 3046, 3046, 3062, 3062, 3542, 3542, 3542, 3542, 3660, 3660, 3664, 3664, 3754, 3754, 3768, 3768], "q = (1/2, 0, 0)": [66, 68, 81, 85, 91, 92, 94, 100, 104, 106, 107, 114, 121, 125, 131, 135, 144, 156, 158, 163, 167, 168, 173, 178, 190, 190, 202, 206, 206, 213, 220, 235, 240, 243, 245, 256, 264, 266, 267, 281, 285, 295, 295, 304, 310, 310, 320, 321, 327, 347, 366, 373, 374, 379, 430, 435, 460, 463, 479, 480, 488, 498, 503, 504, 519, 522, 535, 540, 543, 545, 585, 586, 590, 604, 650, 682, 713, 722, 842, 845, 848, 848, 898, 900, 911, 918, 955, 974, 981, 984, 1062, 1068, 1076, 1082, 1232, 1234, 1235, 1240, 3027, 3047, 3048, 3073, 3536, 3538, 3553, 3559, 3658, 3660, 3660, 3665, 3754, 3754, 3768, 3768], "q = (0, 0, 1/2)": [72, 72, 80, 80, 82, 82, 96, 96, 102, 102, 106, 106, 130, 130, 142, 142, 151, 151, 153, 153, 157, 157, 167, 167, 182, 182, 202, 202, 211, 211, 236, 236, 245, 245, 252, 252, 262, 262, 269, 269, 283, 283, 305, 305, 307, 307, 319, 319, 342, 342, 365, 365, 378, 378, 434, 434, 446, 446, 468, 468, 497, 497, 507, 507, 516, 516, 541, 541, 548, 548, 608, 608, 624, 624, 682, 682, 694, 694, 832, 832, 840, 840, 898, 898, 914, 914, 963, 963, 974, 974, 1068, 1068, 1076, 1076, 1238, 1238, 1252, 1252, 3036, 3036, 3049, 3049, 3541, 3541, 3545, 3545, 3659, 3659, 3662, 3662, 3762, 3762, 3762, 3762], "q = (1/2, 1/2, 0)": [72, 72, 77, 77, 93, 93, 99, 99, 101, 101, 114, 114, 121, 121, 133, 133, 152, 152, 158, 158, 169, 169, 176, 176, 189, 189, 199, 199, 212, 212, 234, 234, 242, 242, 244, 244, 264, 264, 279, 279, 289, 289, 296, 296, 311, 311, 319, 319, 335, 335, 373, 373, 377, 377, 438, 438, 448, 448, 486, 486, 492, 492, 512, 512, 514, 514, 535, 535, 547, 547, 585, 585, 597, 597, 664, 664, 721, 721, 841, 841, 850, 850, 900, 900, 914, 914, 963, 963, 985, 985, 1065, 1065, 1079, 1079, 1232, 1232, 1238, 1238, 3032, 3032, 3065, 3065, 3537, 3537, 3556, 3556, 3659, 3659, 3663, 3663, 3754, 3754, 3768, 3768], "q = (0, 1/2, 1/2)": [74, 74, 78, 78, 83, 83, 94, 94, 100, 100, 108, 108, 135, 135, 136, 136, 150, 150, 151, 151, 164, 164, 170, 170, 183, 183, 194, 194, 216, 216, 232, 232, 242, 242, 253, 253, 261, 261, 276, 276, 277, 277, 306, 306, 308, 308, 323, 323, 340, 340, 368, 368, 376, 376, 430, 430, 458, 458, 461, 461, 499, 499, 501, 501, 517, 517, 543, 543, 548, 548, 612, 612, 617, 617, 681, 681, 696, 696, 834, 834, 838, 838, 897, 897, 913, 913, 965, 965, 974, 974, 1070, 1070, 1073, 1073, 1238, 1238, 1252, 1252, 3036, 3036, 3049, 3049, 3541, 3541, 3545, 3545, 3659, 3659, 3662, 3662, 3762, 3762, 3762, 3762], "q = (1/2, 0, 1/2)": [75, 75, 83, 83, 88, 88, 98, 98, 100, 100, 109, 109, 125, 125, 142, 142, 147, 147, 158, 158, 171, 171, 175, 175, 182, 182, 191, 191, 213, 213, 225, 225, 236, 236, 254, 254, 262, 262, 279, 279, 286, 286, 297, 297, 307, 307, 329, 329, 336, 336, 366, 366, 381, 381, 439, 439, 456, 456, 486, 486, 494, 494, 501, 501, 509, 509, 539, 539, 540, 540, 608, 608, 614, 614, 686, 686, 704, 704, 829, 829, 835, 835, 894, 894, 912, 912, 966, 966, 973, 973, 1069, 1069, 1073, 1073, 1236, 1236, 1237, 1237, 3039, 3039, 3043, 3043, 3540, 3540, 3542, 3542, 3659, 3659, 3664, 3664, 3762, 3762, 3763, 3763], "q = (1/2, 1/2, 1/2)": [77, 77, 85, 85, 87, 87, 98, 98, 99, 99, 107, 107, 135, 135, 136, 136, 144, 144, 157, 157, 171, 171, 178, 178, 182, 182, 190, 190, 215, 215, 226, 226, 241, 241, 248, 248, 260, 260, 285, 285, 285, 285, 298, 298, 302, 302, 329, 329, 338, 338, 368, 368, 379, 379, 439, 439, 469, 469, 470, 470, 496, 496, 501, 501, 510, 510, 539, 539, 541, 541, 610, 610, 611, 611, 687, 687, 704, 704, 831, 831, 834, 834, 895, 895, 912, 912, 970, 970, 970, 970, 1069, 1069, 1073, 1073, 1235, 1235, 1237, 1237, 3038, 3038, 3044, 3044, 3541, 3541, 3542, 3542, 3658, 3658, 3663, 3663, 3763, 3763, 3763, 3763]}, "dispersion_cm-1": {"(ζ, 0, 0)": {"ζ = 0": [0, 0, 0, 67, 75, 93, 99, 102, 105, 111, 115, 117, 121, 121, 139, 143, 145, "…", 3665, 3754, 3754, 3768, 3768], "ζ = 1/4*": [43, 44, 70, 76, 81, 86, 99, 101, 103, 108, 111, 114, 122, 123, 136, "…", 3665, 3754, 3754, 3768, 3768], "ζ = 1/2": [66, 67, 81, 85, 91, 92, 94, 100, 104, 106, 107, 114, 121, 125, 131, "…", 3665, 3754, 3754, 3768, 3768]}, "(0, ζ, 0)": {"ζ = 0": [0, 0, 0, 68, 76, 93, 99, 102, 106, 107, 113, 117, 121, 121, 143, 144, 145, "…", 3663, 3665, 3754, 3754, 3768, 3768], "ζ = 1/4*": [22, 24, 38, 60, 66, 94, 97, 104, 104, 110, 111, 116, 121, 123, 140, "…", 3661, 3664, 3665, 3754, 3754, 3768, 3768], "ζ = 1/2": [43, 43, 46, 46, 72, 72, 101, 101, 106, 106, 118, 118, 122, 122, 138, 138, 155, 155, 156, 156, 165, 165, 175, 175, 184, 184, 186, 186, 209, 209, "…", 3542, 3542, 3660, 3660, 3664, 3664, 3754, 3754, 3768, 3768]}, "(0, 0, ζ)": {"ζ = 0": [0, 0, 0, 67, 75, 93, 99, 102, 105, 108, 115, 120, 121, 121, 139, 143, 145, "…", 3665, 3754, 3756, 3768, 3768], "ζ = 1/4*": [39, 44, 72, 74, 81, 83, 95, 96, 102, 107, 109, 119, 125, 133, 133, "…", 3664, 3757, 3758, 3766, 3767], "ζ = 1/2": [72, 72, 80, 80, 82, 82, 97, 97, 102, 102, 106, 106, 130, 130, 142, 142, 151, 151, 153, 153, 157, 157, 167, 167, 182, 182, 202, 202, 211, 211, "…", 3545, 3545, 3659, 3659, 3662, 3662, 3762, 3762, 3762, 3762]}}, "density_of_states": {"bin_width_cm-1": 200, "percent_of_modes": [24, 23, 15, 6, 11, 4, 4, 0, 0, 0, 0, 0, 0, 0, 0, 4, 0, 4, 7]}, "mean_frequency_cm-1": 881, "mean_frequency_by_element_cm-1": {"Sr": 130, "Sn": 199, "O": 384, "H": 1651}, "debye_temperature_of_the_mean_frequency_K": 1691, "widest_gap_cm-1": 1770, "branch_groups": [{"branches": 54, "range_cm-1": [0, 385], "kinetic_energy_percent": {"O": 64, "Sr": 22}}, {"branches": 16, "range_cm-1": [429, 549], "kinetic_energy_percent": {"O": 69, "H": 26}}, {"branches": 8, "range_cm-1": [584, 728], "kinetic_energy_percent": {"H": 93}}, {"branches": 4, "range_cm-1": [829, 850], "kinetic_energy_percent": {"H": 97}}, {"branches": 4, "range_cm-1": [894, 918], "kinetic_energy_percent": {"H": 95}}, {"branches": 4, "range_cm-1": [938, 991], "kinetic_energy_percent": {"H": 94}}, {"branches": 4, "range_cm-1": [1062, 1083], "kinetic_energy_percent": {"H": 96}}, {"branches": 4, "range_cm-1": [1232, 1257], "kinetic_energy_percent": {"H": 96}}, {"branches": 4, "range_cm-1": [3027, 3082], "kinetic_energy_percent": {"H": 93}}, {"branches": 4, "range_cm-1": [3536, 3565], "kinetic_energy_percent": {"H": 94}}, {"branches": 4, "range_cm-1": [3658, 3668], "kinetic_energy_percent": {"H": 94}}, {"branches": 4, "range_cm-1": [3754, 3768], "kinetic_energy_percent": {"H": 94}}], "zero_point_energy_meV_per_atom": 163.9, "vibrational_free_energy_meV_per_atom": {"50 K": 164, "100 K": 162, "200 K": 155, "298 K": 142, "600 K": 73, "1000 K": -63}, "vibrational_entropy_J_per_K_mol_atoms": {"50 K": 1.1, "100 K": 4.1, "200 K": 10.3, "298 K": 15.5, "600 K": 27.4, "1000 K": 37.6}, "isochoric_heat_capacity_J_per_K_mol_atoms": {"50 K": 2.5, "100 K": 6.4, "200 K": 11.6, "298 K": 14.6, "600 K": 18.9, "1000 K": 21.0}, "isochoric_specific_heat_at_298_K_J_per_g_K": 0.647, "mean_on_site_force_constant_N_per_m": {"Sr": 114, "Sn": 464, "O": 353, "H": 259}, "rms_displacement_along_one_axis_at_298_K_Å": {"Sr": 0.093, "Sn": 0.078, "O": 0.108, "H": 0.167}, "rms_displacement_along_one_axis_at_0_K_Å": {"Sr": 0.042, "Sn": 0.034, "O": 0.065, "H": 0.138}, "rms_displacement_by_axis_at_298_K_Å": {"Sr": {"a": 0.094, "b": 0.095, "c": 0.088}, "Sn": {"a": 0.08, "b": 0.079, "c": 0.076}, "O": {"a": 0.105, "b": 0.108, "c": 0.11}, "H": {"a": 0.153, "b": 0.174, "c": 0.17}}}, "structure": {"cell": {"a": 5.998, "b": 11.065, "c": 6.102, "beta": 112.88}, "sites": [["Sr", "4e", 0.2738, 0.1294, 0.6044], ["Sn", "2a", 0, 0, 0], ["O", "4e", 0.0159, 0.1723, 0.8702], ["O", "4e", 0.1175, 0.5605, 0.2442], ["O", "4e", 0.3524, 0.0268, 0.2402], ["O", "4e", 0.4435, 0.7267, 0.4706], ["H", "4e", 0.144, 0.6997, 0.7365], ["H", "4e", 0.2397, 0.6241, 0.3257], ["H", "4e", 0.3624, 0.7416, 0.0673], ["H", "4e", 0.4231, 0.0858, 0.1686]], "relaxed_in": "r²SCAN", "starting_structure": "a measured one from the Crystallography Open Database"}, "ground_state": {"method": "r²SCAN", "program": "dft", "energy_above_hull_meV_per_atom": 0, "magnetic_order": "none"}, "notes_on_the_results": {"notes": ["The optical frequencies at Γ are without the shift of the longitudinal modes, which takes none above the highest.", "The zone's boundary is listed only where a wave doubles the cell. The softest mode there has 38% of its kinetic energy on Sr, 31% on Sn and 29% on O, and moves the atoms mostly along a.", "The remaining notes are on the crystal's structure and ground state.", "Learned potentials relaxed some other structures of this formula and put them higher, and DFT didn't calculate them, so one may still be lower."]}, "run_times": {"this_property": ["r²SCAN single point (38 atoms, 32 k-points): 28 s on 4 vCPUs (Intel Xeon).", "r²SCAN single point, 266 runs: from 7 s (38 atoms, 32 k-points) to 27 s (76 atoms, 16 k-points) on 16 vCPUs (AMD EPYC), summing to 64 min.", "r²SCAN DFPT permittivity and Born charges with their ground state (38 atoms, 24 k-points, further k-points of its own for the field's response): 29 s on 16 vCPUs (AMD EPYC).", "phonopy, phonon spectrum and thermal properties from given force constants (38 atoms): 15 s on 4 vCPUs (AMD EPYC).", "phonopy, phonon density of states from given force constants (38 atoms): 6 s on 4 vCPUs (AMD EPYC).", "phonopy, phonon dispersion from given force constants (38 atoms): 2 s on 4 vCPUs (AMD EPYC).", "Together these used 17 vCPU-hours."]}}